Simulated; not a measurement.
{"material": "Fm-3m ThN(100) on I-43d Y₂C₃(100)", "family": "joints between two conductors", "design": {"substrate": "Y2C3", "film": "ThN", "fit": 1}, "method": "One abrupt interface between two stoichiometric slabs in vacuum, at 0 K, with the film strained to the substrate. Indices are on the axes of each space group's standard setting. Each crystal was relaxed beforehand in r²SCAN+rVV10 in VASP. The learned potential PET-MAD ranked its faces and endings, and with D3 chose the arrangement, and but for magnetic metals and some other magnets set the film's thinning and inner displacements and each slab's far face, which DFT holds as they are. r²SCAN+rVV10 in our DFT code (PAW, 480 eV, dipole correction) relaxed up to 6 Å on each side of the interface, and the same atoms of each slab alone, for up to three pairs of endings. The values are those of the pair with the highest work of separation less the cost of its two cuts, which is the potential's less what the bare slabs gain in DFT.", "check_against_measurements": {"summary": "The works were compared with published values for 30 pairs. The 6 pairs of solid elements, whose values rest on estimated surface energies, were 0.27 J/m² off (root mean square), but the 24 of a metal on a carbide, nitride or boride, mostly measured as liquid drops and then raised by 28% (the median by which the solid metals' calculated surface energies exceed their liquids' measured surface tensions), were 1.3 J/m² too high on average, and their differences hardly beat predicting none (1.15 against 1.26 J/m²). The work functions of 41 faces, nearly all of elements, were 0.31 eV off, and 0.11 eV too low on average. Works between other compounds, and the distance, are unchecked. About a fifth of the library was added after this comparison: most of its magnets, ordered alloys and semimetals, every crystal of over 24 atoms, and those with Pr, Nd or a noble gas.", "properties": {"work of separation": {"bar": "missed, with an error in a change of 1.18 J/m², against a bar of 0.45 and 1.44 for predicting no change", "least_change_taken_as_resolved": "1.45 J/m²"}, "contact potential": {"bar": "missed, with an error in a change of 0.41 eV, against a bar of 0.30 and 0.82 for predicting no change", "least_change_taken_as_resolved": "0.45 eV"}}}, "warnings": ["Nothing tests how far the two crystals would react in time, or whether this interface could be grown. Other faces, endings or oxygen contents can give very different values."], "substrate": {"formula": "Y2C3", "space_group": "I-43d", "lattice_lengths_A": [8.221, 8.221, 8.221], "face": "(100)", "cells_in_the_ending": 1, "outer_planes_before_relaxing": "Y₂C, Y₂C at 1.3 Å, C₄ at 1.7 Å, Y₂C at 2.1 Å", "on_the_relaxed_bare_face": "each element's outermost atom lies at a depth of 0.0 Å for Y and 0.5 Å for C", "bare_work_function_eV": 2.92}, "film": {"formula": "ThN", "space_group": "Fm-3m", "lattice_lengths_A": [5.16, 5.16, 5.16], "face": "(100)", "cells_in_the_ending": 1, "outer_planes_before_relaxing": "ThN, ThN at 2.6 Å", "on_the_relaxed_bare_face": "each element's outermost atom lies at a depth of 0.0 Å for N and 0.1 Å for Th", "note": "The lattice lengths are the unstrained crystal's, and the bare levels the strained film's.", "bare_work_function_eV": 2.29}, "fit": "5 cells of ThN(100) on 1 of Y₂C₃(100), with [031] along [001], in 67.6 Å² and 110 atoms; the film is strained by +0.8% and +0.8% in the plane and −0.3% along its normal", "values": {"work_of_separation_J_per_m2": 1.84, "shortest_distance_across_A": 2.34, "contact_potential_eV": -0.62}, "standard_errors": {"work_of_separation_J_per_m2": 0.01, "contact_potential_eV": 0.03, "shortest_distance_across_A": 0.05}, "definitions": {"work_of_separation_J_per_m2": "The energy to part the interface into two relaxed slabs, with the film still strained.", "shortest_distance_across_A": "The shortest distance between an atom of the substrate and one of the film.", "contact_potential_eV": "The film's work function less the substrate's, on the bare faces that join.", "standard_errors": "Rough allowances for tied endings, a field in a slab, charge in r²SCAN's bands or a semimetal's gap on the k-mesh. They aren't statistical, and leave out the method's own error."}, "search": ["the learned potential PET-MAD, with D3's dispersion, relaxed 48 placings of 3 pairs of endings, and has a work of separation of 1.91 J/m² for this one", "Y₂C₃ ends, before relaxing and in one cell of its face, in Y₂C, Y₂C at 1.3 Å, C₄ at 1.7 Å, Y₂C at 2.1 Å", "ThN ends, before relaxing and in one cell of its face, in ThN, ThN at 2.6 Å"], "other_endings": ["in the same DFT with Y₂C₃ ending in C₂, Y₂C at 0.4 Å, Y₂C at 1.7 Å, C₄ at 2.1 Å, which ranks 0.01 J/m² behind: contact potential −0.57 eV and work of separation 1.85 J/m², with a bare work function of 2.86 eV for Y₂C₃ and Th–C nearest across (its joined cell's furthest atom, of C, moved 1.42 Å; less sure, for a rearranged joined cell)", "in the same DFT with Y₂C₃ ending in C₄, Y₂C at 0.4 Å, Y₂C at 1.7 Å, C₄ at 2.1 Å, which ranks 0.06 J/m² behind: contact potential −1.41 eV and work of separation 1.84 J/m², with a bare work function of 3.71 eV for Y₂C₃ and Th–C nearest across (its joined cell's furthest atom, of C, moved 0.42 Å)", "another pair of endings ties with the first, in this ranking or in the potential's alone, so its values could have come first"], "bonding": "shortest distance across 2.34 Å (N–Y, the film's atom first); contacts within 1.17 times their covalent radii and 0.7 Å of both atoms' shortest: N–Y 3.0 per nm² at 2.34–2.36 Å, Th–C 7.4 per nm² at 2.35–3.09 Å", "structure": {"cell_A": [[8.221, 0.0, 0.0], [0.0, 8.221, 0.0], [0.0, 0.0, 38.4]], "symbols": "C C C C C Y Y Y Y C C C C C C Y Y Y Y C C C C C C Y Y Y Y C C C C C C Y Y Y Y C C C C C C Y Y Y Y C C C C C C Y Y Y Y C Th N Th N Th N Th N Th N Th N Th N Th N Th N Th N Th N Th N Th N Th N Th N Th N Th N Th N Th N Th N Th N Th N Th N Th N Th N", "substrate_atoms": 60, "positions_from_the_learned_potential_A": [[7.74, 2.02, 7.54], [4.6, 6.19, 7.55], [6.58, 1.66, 7.2], [5.76, 6.55, 7.21], [2.06, 8.21, 7.59], [7.81, 7.75, 7.76], [4.53, 0.47, 7.76], [1.53, 2.49, 8.92], [2.59, 5.74, 8.93], [2.07, 0.01, 8.88], [0.04, 5.83, 9.52], [4.07, 2.39, 9.51], [0.33, 4.6, 9.17], [3.8, 3.62, 9.16], [6.17, 8.22, 9.69], [5.76, 5.79, 9.8], [6.57, 2.43, 9.79], [3.69, 0.43, 11.0], [0.42, 7.8, 11.0], [6.16, 0.0, 11.03], [3.78, 6.13, 11.16], [0.33, 2.08, 11.13], [2.46, 6.27, 11.39], [1.65, 2.01, 11.39], [6.17, 4.11, 11.73], [3.68, 3.69, 11.8], [0.43, 4.52, 11.8], [5.75, 6.58, 13.03], [6.58, 1.64, 13.03], [6.17, 4.11, 13.08], [4.11, 1.69, 13.44], [0.0, 6.53, 13.44], [4.11, 0.36, 13.44], [0.0, 7.86, 13.44], [2.07, 4.11, 13.87], [1.71, 1.66, 13.9], [2.42, 6.56, 13.82], [7.72, 4.54, 15.09], [4.51, 3.7, 15.08], [2.0, 4.13, 15.22], [7.77, 2.11, 15.74], [4.45, 6.12, 15.68], [6.45, 2.15, 15.52], [5.79, 6.04, 15.49], [2.14, 0.23, 15.96], [7.79, 7.91, 15.81], [4.57, 0.33, 15.74], [1.51, 2.51, 17.13], [2.48, 5.79, 17.04], [1.65, 8.19, 17.19], [0.12, 5.39, 18.19], [3.87, 2.6, 18.23], [7.81, 4.18, 18.14], [4.11, 3.89, 18.01], [6.1, 8.14, 17.61], [5.69, 5.75, 17.98], [6.42, 2.3, 18.06], [3.64, 0.4, 18.86], [0.23, 7.6, 18.93], [6.05, 8.11, 18.97], [4.4, 3.14, 31.2], [3.58, 0.68, 31.13], [3.57, 0.67, 28.7], [4.4, 3.14, 28.84], [4.39, 3.14, 26.2], [3.57, 0.68, 26.2], [3.57, 0.68, 23.68], [4.39, 3.15, 23.57], [4.38, 3.18, 20.98], [3.51, 0.71, 21.18], [6.04, 8.07, 31.2], [5.22, 5.61, 31.13], [5.22, 5.61, 28.7], [6.04, 8.08, 28.84], [6.04, 8.08, 26.2], [5.21, 5.61, 26.2], [5.23, 5.57, 23.69], [6.04, 8.09, 23.81], [6.01, 8.06, 21.29], [5.25, 5.5, 21.26], [1.11, 1.49, 31.2], [0.29, 7.26, 31.13], [0.29, 7.25, 28.7], [1.11, 1.5, 28.84], [1.1, 1.5, 26.2], [0.28, 7.25, 26.2], [0.29, 7.23, 23.69], [1.1, 1.51, 23.63], [1.1, 1.59, 21.2], [0.36, 7.23, 21.26], [2.75, 6.42, 31.2], [1.93, 3.97, 31.13], [1.93, 3.96, 28.7], [2.75, 6.43, 28.84], [2.75, 6.43, 26.2], [1.93, 3.97, 26.2], [1.93, 3.96, 23.71], [2.75, 6.43, 23.62], [2.76, 6.31, 21.16], [1.93, 3.97, 21.27], [7.69, 4.78, 31.2], [6.87, 2.33, 31.13], [6.86, 2.32, 28.7], [7.68, 4.79, 28.84], [7.68, 4.79, 26.2], [6.86, 2.32, 26.2], [6.84, 2.35, 23.69], [7.68, 4.79, 23.58], [7.69, 4.74, 20.98], [6.82, 2.46, 21.25]], "relaxed_positions_A": [[7.74, 2.02, 7.54], [4.6, 6.19, 7.55], [6.58, 1.66, 7.2], [5.76, 6.55, 7.21], [2.06, 8.21, 7.59], [7.81, 7.75, 7.76], [4.53, 0.47, 7.76], [1.53, 2.49, 8.92], [2.59, 5.74, 8.93], [2.07, 0.01, 8.88], [0.04, 5.83, 9.52], [4.07, 2.39, 9.51], [0.33, 4.6, 9.17], [3.8, 3.62, 9.16], [6.17, 8.22, 9.69], [5.76, 5.79, 9.8], [6.57, 2.43, 9.79], [3.69, 0.43, 11.0], [0.42, 7.8, 11.0], [6.16, 0.0, 11.03], [3.78, 6.13, 11.16], [0.33, 2.08, 11.13], [2.46, 6.27, 11.39], [1.65, 2.01, 11.39], [6.17, 4.11, 11.73], [3.68, 3.69, 11.8], [0.43, 4.52, 11.8], [5.75, 6.58, 13.03], [6.58, 1.64, 13.03], [6.17, 4.11, 13.08], [4.11, 1.69, 13.44], [0.0, 6.53, 13.44], [4.11, 0.36, 13.44], [0.0, 7.86, 13.44], [2.07, 4.12, 13.86], [1.67, 1.68, 13.83], [2.43, 6.56, 13.84], [7.85, 4.5, 15.13], [4.54, 3.71, 15.12], [2.08, 4.09, 15.23], [7.86, 2.08, 15.59], [4.53, 6.12, 15.64], [6.51, 2.05, 15.49], [5.86, 6.21, 15.5], [2.05, -0.15, 15.81], [7.81, 7.85, 15.79], [4.53, 0.37, 15.8], [1.65, 2.44, 17.09], [2.52, 5.79, 17.1], [2.18, 8.26, 17.15], [0.15, 5.61, 18.1], [4.01, 2.68, 18.12], [7.97, 4.34, 17.93], [4.42, 3.93, 17.96], [6.11, 8.24, 17.65], [5.8, 5.85, 18.02], [6.58, 2.41, 17.97], [3.77, 0.51, 18.94], [0.41, 7.76, 18.94], [6.21, 8.25, 18.99], [4.57, 3.31, 31.32], [3.75, 0.86, 31.26], [3.74, 0.85, 28.82], [4.56, 3.32, 28.96], [4.56, 3.32, 26.33], [3.74, 0.85, 26.33], [3.72, 0.86, 23.77], [4.56, 3.34, 23.63], [4.53, 3.37, 20.99], [3.71, 0.9, 21.27], [6.21, 8.24, 31.32], [5.39, 5.79, 31.26], [5.39, 5.78, 28.82], [6.21, 8.25, 28.96], [6.2, 8.25, 26.33], [5.38, 5.79, 26.33], [5.4, 5.77, 23.75], [6.2, 8.25, 23.86], [6.21, 8.25, 21.33], [5.53, 5.63, 21.26], [1.28, 1.67, 31.32], [0.46, 7.43, 31.26], [0.45, 7.42, 28.82], [1.28, 1.67, 28.96], [1.27, 1.67, 26.33], [0.45, 7.43, 26.33], [0.46, 7.42, 23.77], [1.28, 1.67, 23.75], [1.27, 1.73, 21.27], [0.48, 7.38, 21.25], [2.92, 6.6, 31.32], [2.1, 4.14, 31.26], [2.1, 4.14, 28.82], [2.92, 6.61, 28.96], [2.92, 6.61, 26.33], [2.09, 4.14, 26.33], [2.09, 4.14, 23.8], [2.92, 6.62, 23.76], [2.9, 6.54, 21.27], [2.09, 4.14, 21.32], [7.86, 4.95, 31.32], [7.03, 2.5, 31.26], [7.03, 2.49, 28.82], [7.85, 4.96, 28.96], [7.85, 4.96, 26.33], [7.03, 2.5, 26.33], [7.02, 2.51, 23.75], [7.85, 4.94, 23.63], [7.88, 4.91, 20.97], [6.87, 2.65, 21.29]], "largest_force_eV_per_A": 0.08}, "run_times": ["structure search with the learned potential PET-MAD and D3 (110 atoms): 355 s on 16 vCPUs (AMD EPYC).", "r²SCAN+rVV10 relaxation of a slab in our DFT code, 4 runs (50 to 110 atoms): 402 to 2,132 s each on 16 vCPUs (Intel Xeon).", "r²SCAN+rVV10 single point of a slab in our DFT code, 4 runs (50 to 110 atoms): 235 to 1,051 s each on 16 vCPUs (Intel Xeon).", "r²SCAN+rVV10 relaxation of a slab in our DFT code, 3 runs (60 atoms): 106 to 130 s each on 16 vCPUs (AMD EPYC, Intel Xeon).", "r²SCAN+rVV10 single point of a slab in our DFT code, 3 runs (60 atoms): 28 to 43 s each on 16 vCPUs (AMD EPYC, Intel Xeon)."]}